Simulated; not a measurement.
{"formula": "C14H10N2O5Zn", "space_group": "P2/c", "property": "electric field gradients and quadrupole couplings", "method": {"name": "r²SCAN+rVV10", "program": "dft", "known_error": "In our tests on 74 crystals, 83 quadrupole couplings of various elements lay typically 10% from the measured ones, and within 25% four times in five, though small ones can be far off."}, "notes": ["The gradients are for atoms at rest. Vzz is the tensor's principal value of largest size. A coupling is the size of eQVzz/h, for the isotope's tabulated quadrupole moment Q (Stone, IAEA, INDC(NDS)-0833, 2021). A site's number counts its element's sites in the structure's order.", "Our tests had no ²H, and no ¹⁴N in a molecule. Where water or a CH₃, NH₃ or NH₄ group turns, a measured coupling is an average, and can be far smaller.", "The remaining notes are on the crystal's structure and ground state.", "The gap in r²SCAN+rVV10 is typically 20 to 30% too narrow, by our tests."], "caution": "Some of these results are doubtful; see the notes after them.", "structure": {"cell": {"a": 14.438, "b": 6.375, "c": 6.872, "beta": 92.32}, "sites": [["N", "4g", 0.4602, 0.0347, 0.4785], ["H", "4g", 0.0286, 0.4076, 0.8481], ["H", "4g", 0.1754, 0.4722, 0.0578], ["H", "4g", 0.2904, 0.1204, 0.3953], ["H", "4g", 0.3341, 0.3927, 0.634], ["H", "4g", 0.4701, 0.3734, 0.099], ["Zn", "2e", 0, 0.1887, 0.25], ["C", "4g", 0.128, 0.0842, 0.9281], ["C", "4g", 0.2228, 0.1681, 0.9701], ["C", "4g", 0.2354, 0.3731, 0.038], ["C", "4g", 0.2994, 0.0389, 0.9474], ["C", "4g", 0.3244, 0.448, 0.0819], ["C", "4g", 0.3882, 0.1128, 0.9957], ["C", "4g", 0.4006, 0.3191, 0.0622], ["O", "2e", 0, 0.4971, 0.25], ["O", "4g", 0.0579, 0.1939, 0.9668], ["O", "4g", 0.1213, 0.097, 0.3537]], "relaxed_in": "r²SCAN+rVV10", "starting_structure": "a measured one from the Crystallography Open Database"}, "values": {"sites": {"N": {"Vzz_1e21_V_per_m2": -10.8, "asymmetry": 0.35, "Vzz_axis": "at 58° to its shortest bond (to N)", "isotope": "14N", "quadrupole_coupling_size_MHz": 5.32, "highest_NQR_line_MHz": 4.46}, "H1": {"Vzz_1e21_V_per_m2": 3.19, "asymmetry": 0.14, "isotope": "2H", "quadrupole_coupling_size_MHz": 0.221, "highest_NQR_line_MHz": 0.173}, "H2": {"Vzz_1e21_V_per_m2": 2.85, "asymmetry": 0.05, "isotope": "2H", "quadrupole_coupling_size_MHz": 0.197, "highest_NQR_line_MHz": 0.15}, "H3": {"Vzz_1e21_V_per_m2": 2.84, "asymmetry": 0.02, "isotope": "2H", "quadrupole_coupling_size_MHz": 0.196, "highest_NQR_line_MHz": 0.148}, "H4": {"Vzz_1e21_V_per_m2": 2.86, "asymmetry": 0.06, "isotope": "2H", "quadrupole_coupling_size_MHz": 0.197, "highest_NQR_line_MHz": 0.151}, "H5": {"Vzz_1e21_V_per_m2": 2.88, "asymmetry": 0.02, "isotope": "2H", "quadrupole_coupling_size_MHz": 0.199, "highest_NQR_line_MHz": 0.15}, "Zn": {"Vzz_1e21_V_per_m2": -5.46, "asymmetry": 0.51, "isotope": "67Zn", "quadrupole_coupling_size_MHz": 16.1, "highest_NQR_line_MHz": 4.62}, "C1": {"Vzz_1e21_V_per_m2": 3.95, "asymmetry": 0.46}, "C2": {"Vzz_1e21_V_per_m2": 2.22, "asymmetry": 0.58}, "C3": {"Vzz_1e21_V_per_m2": 3.56, "asymmetry": 0.07}, "C4": {"Vzz_1e21_V_per_m2": 3.59, "asymmetry": 0.01}, "C5": {"Vzz_1e21_V_per_m2": 3.1, "asymmetry": 0.02}, "C6": {"Vzz_1e21_V_per_m2": -2.45, "asymmetry": 0.64}, "C7": {"Vzz_1e21_V_per_m2": 3.44, "asymmetry": 0.12}, "O1": {"Vzz_1e21_V_per_m2": -14.4, "asymmetry": 0.5, "isotope": "17O", "quadrupole_coupling_size_MHz": 8.94, "highest_NQR_line_MHz": 2.57}, "O2": {"Vzz_1e21_V_per_m2": -14.3, "asymmetry": 0.54, "isotope": "17O", "quadrupole_coupling_size_MHz": 8.85, "highest_NQR_line_MHz": 2.53}, "O3": {"Vzz_1e21_V_per_m2": -11.0, "asymmetry": 0.8, "isotope": "17O", "quadrupole_coupling_size_MHz": 6.83, "highest_NQR_line_MHz": 1.86}}}, "ground_state": {"method": "r²SCAN+rVV10", "program": "dft", "energy_above_hull_meV_per_atom": 231, "magnetic_order": "none"}, "notes_on_the_results": {"notes": ["By Löwdin's projections, N's p orbital along the axis of Vzz holds 1.55 electrons, and the two across it 1.06 each on average. These counts move charge from anions to cations, so they compare only between sites with like neighbours, and to about 0.03 electron. In our tests such counts followed large changes of a gradient, but not always those of about 10%.", "Where the asymmetry is near 1, Vzz's sign and axis say little."]}, "run_times": {"this_property": ["r²SCAN+rVV10 single point with electric field gradients (64 atoms, 60 k-points): 24 s on 16 vCPUs (AMD EPYC).", "r²SCAN+rVV10 single point (64 atoms, 60 k-points): 29 s on 16 vCPUs (AMD EPYC).", "Together these used 14 vCPU-minutes."]}}